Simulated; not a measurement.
{"formula": "NdPt5", "space_group": "P6/mmm", "property": "surface energy and work function", "of": {"face": "(1 0 -1 1)", "terminations": ["Pt, with Pt at 0.53 Å and NdPt2 at 1.60 Å beneath it as cut", "Pt, with NdPt2 at 1.07 Å beneath it as cut"]}, "method": {"name": "r²SCAN on a slab", "program": "our DFT code", "known_error": "In our r²SCAN tests, work functions were 0.2 eV too low on average and up to 0.7 (37 faces of 16 crystals), and five elements' mean surface energies within 21% of measurement; compounds' are untested."}, "notes": ["The surface stress is rough: in our test on one face of a metal, it went from 0.8 to 1.9 N/m with the mesh and the thickness.", "The cut breaks 29.0 Pt–Pt (2.69 to 3.10 Å) and 23.2 Nd–Pt (3.10 to 3.48 Å) bonds per nm², for the two new faces together.", "The slab's two sides differ, so its energy and stress are their means, and any pair of numbers is in the order of the terminations.", "The slab is bare and stoichiometric. A learned potential (PET-OMat) chose its cut and starting positions, from which r²SCAN relaxed it, with its middle held. A reconstruction may have been missed, and no other thickness was tried.", "The values leave out spin–orbit coupling.", "The remaining notes are on the crystal's structure and ground state.", "Nd is calculated as trivalent, with its 4f electrons held in the core, so their moment and levels are left out. Its PAW file is pslibrary's, regenerated with an added f projector that was set by agreement with VASP.", "The ground state's values with spin–orbit coupling are our DFT code's without it, plus the changes that VASP finds in r²SCAN, since our DFT code can't add it with our PAW files that hold 4f electrons in the core."], "values": {"mean_surface_energy_J_per_m2": 1.87, "work_function_eV": [4.91, 4.55], "mean_tensile_surface_stress_averaged_over_directions_N_per_m": 1.8, "outer_atoms_move_out_from_slab_middle_A": [{"Pt": -0.12}, {"Pt": -0.17}]}, "structure": {"cell": {"a": 5.375, "c": 4.415}, "sites": [["Nd", "1a", 0, 0, 0], ["Pt", "2c", "1/3", "2/3", 0], ["Pt", "3g", 0.5, 0, 0.5]], "relaxed_in": "r²SCAN", "starting_structure": "a measured one from the Crystallography Open Database", "slab": {"atoms": 30, "thickness_A": 16.0, "surface_cell": {"a": 5.38, "b": 6.96, "gamma": 67.3}}}, "ground_state": {"method": "r²SCAN", "program": "our DFT code", "energy_above_hull_meV_per_atom": 0, "magnetic_order_without_4f_moments": "none"}, "notes_on_the_results": {"notes": ["Another cut of this face gives 1.84 J/m², as the mean of its two sides.", "Another cut of this face gives 1.87 J/m²."]}, "run_times": {"this_property": ["The learned potential PET-OMat, first guess at the structure, which DFT may not use (6 atoms): 11 s on 4 vCPUs (AMD EPYC).", "The learned potential PET-OMat, screening and relaxations of candidate slabs, 4 runs (at most 112 atoms): from 47 s (1 face) to 4.1 min (12 faces) on 16 vCPUs (AMD EPYC), summing to 6.7 min.", "Our DFT code, r²SCAN relaxation in a fixed cell, 7 runs (cell with vacuum): from 31 s (24 atoms, 49 k-points, 4 steps) to 5.6 min (60 atoms, 24 k-points, 6 steps) on 16 vCPUs (Intel Xeon), summing to 18 min.", "Our DFT code, r²SCAN single point, 11 runs: from 23 s (12 atoms, 1,155 k-points) to 4.6 min (60 atoms, 55 k-points, cell with vacuum) on 16 vCPUs, summing to 21 min.", "Our DFT code, r²SCAN single point, 3 runs (6 atoms): from 23 s (1,815 k-points) to 94 s (2,541 k-points) on 4 vCPUs (Intel Xeon), summing to 3.2 min.", "Together these used 12 vCPU-hours.", "These runs were for 7 cuts of its faces together."]}}